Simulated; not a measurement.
{"formula": "K3FeSe3", "space_group": "P2_1/c", "property": "effective masses", "method": {"name": "r²SCAN+rVV10 without spin–orbit coupling or phonons, as the bare bands' conductivity masses, averaged over each edge's carriers at 300 K", "program": "The DFT code and BoltzTraP2 26.3.1"}, "notes": ["A carrier's mass is the harmonic mean over directions.", "The distance to the next band is the least at one k-point, among the states within 0.1 eV of the edge.", "The moments are held in their order, which a real crystal may have lost at 300 K. Another order, even of nearly the same energy, can halve or double a heavy mass.", "Values are capped at 50 mₑ. A heavier mass is only rough, and the interpolation's noise can make it far too light.", "The remaining notes are on the crystal's structure and ground state.", "Without a U, the gap in r²SCAN+rVV10 of a compound with moments on an open d shell can be several times too narrow.", "r²SCAN+rVV10 can choose the wrong magnetic order, or give one to a crystal that really has none."], "caution": "Some of these results are doubtful; see the notes after them.", "values": {"electron_mass_mₑ": 40, "electron_masses_by_direction_mₑ": {"at 7° from the normal to the bc plane": 26, "at 7° from c": "over 50", "along b": "over 50"}, "electron_density_of_states_mass_mₑ": 14, "effective_density_of_conduction_states_at_300_K_per_cm3": 1.3e+21, "distance_to_the_next_conduction_band_of_its_spin_eV": 0.0, "hole_mass_mₑ": 11, "hole_masses_by_direction_mₑ": {"along b": 6.4, "at 15° from a": 14, "at 15° from the normal to the ab plane": 17}, "hole_density_of_states_mass_mₑ": 7.4, "effective_density_of_valence_states_at_300_K_per_cm3": 5e+20, "distance_to_the_next_valence_band_of_its_spin_eV": 0.0}, "structure": {"cell": {"a": 7.99, "b": 12.691, "c": 10.376, "beta": 127.42}, "sites": [["K", "4e", 0.1197, 0.1282, 0.4791], ["K", "4e", 0.149, 0.0786, 0.8948], ["K", "4e", 0.3771, 0.6871, 0.5833], ["Fe", "4e", 0.4377, 0.0581, 0.346], ["Se", "4e", 0.1413, 0.1723, 0.1874], ["Se", "4e", 0.3475, 0.6157, 0.8748], ["Se", "4e", 0.3725, 0.5531, 0.2615]], "relaxed_in": "r²SCAN+rVV10", "starting_structure": "a measured one from the Crystallography Open Database"}, "ground_state": {"method": "r²SCAN+rVV10", "program": "dft", "energy_above_hull_meV_per_atom": 0, "magnetic_order": "antiferromagnetic"}, "notes_on_the_results": {"notes": ["Electrons: 26.1 mₑ at 7° from the normal to the bc plane, 52 at 7° from c and 55 along b, with a harmonic mean of 39.6. Their density-of-states mass, with all bands and valleys, is 13.7 mₑ. At the edge's own wavevector, the next band of its spin lies 0.04 eV higher. Among the states within 0.1 eV of the edge, that vertical distance falls to zero.", "The magnetic cell is twice as large as the crystal's primitive cell. That folds the bands, so the next band can be the same one, brought from another wavevector."], "on_the_method": {"known_error": "We have no test on magnets or on bands as narrow as its electrons' and holes', whose masses depend strongly on the functional, and whose real carriers often hop as small polarons."}}, "run_times": {"this_property": ["r²SCAN+rVV10 single point with band energies, 8 runs (56 atoms, 36 k-points, spin-polarised): from 88 s (bands at 1 k-point) to 10 min (bands at 183 k-points) on 16 vCPUs (AMD EPYC), summing to 60 min.", "BoltzTraP2, band interpolation and Boltzmann transport (56 atoms, 68 bands, 272 irreducible k-points): 8 s on 4 vCPUs (AMD EPYC).", "Together these used 16 vCPU-hours."]}}